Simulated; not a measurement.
{"formula": "BaPb5Br12", "space_group": "C2/m", "property": "electric field gradients and quadrupole couplings", "method": {"name": "r²SCAN+rVV10", "program": "dft", "known_error": "In our tests on 74 crystals, 83 quadrupole couplings of various elements lay typically 10% from the measured ones, and within 25% four times in five, though small ones can be far off."}, "notes": ["The gradients are for atoms at rest. Vzz is the tensor's principal value of largest size. A coupling is the size of eQVzz/h, for the isotope's tabulated quadrupole moment Q (Stone, IAEA, INDC(NDS)-0833, 2021). A site's number counts its element's sites in the structure's order.", "Spin–orbit coupling is left out, which can move the gradients at and beside Pb. In our tests it moved some heavy elements' by next to nothing, and Bi's in Bi₂Se₃ by over half.", "We haven't compared a gradient at Pb1, Pb2 and Pb3 with measurement, so the known error doesn't cover it.", "The remaining notes are on the crystal's structure and ground state.", "Without spin–orbit coupling, the gap in r²SCAN+rVV10 of a halide of Tl or Pb is typically about 10% too narrow.", "With spin–orbit coupling a gap in r²SCAN+rVV10 is usually too narrow, so it needn't be nearer the real one than the gap without."], "values": {"sites": {"Ba": {"Vzz_1e21_V_per_m2": 4.79, "asymmetry": 0.01, "isotope": "137Ba", "quadrupole_coupling_size_MHz": 27.3, "highest_NQR_line_MHz": 13.7}, "Pb1": {"Vzz_1e21_V_per_m2": 8.5, "asymmetry": 0.25}, "Pb2": {"Vzz_1e21_V_per_m2": 5.77, "asymmetry": 0.01}, "Pb3": {"Vzz_1e21_V_per_m2": 8.47, "asymmetry": 0.13}, "Br1": {"Vzz_1e21_V_per_m2": -2.85, "asymmetry": 0.21, "Vzz_axis": "at 59° to its shortest bond (to Pb)", "isotope": "79Br", "quadrupole_coupling_size_MHz": 21.3, "highest_NQR_line_MHz": 10.7}, "Br2": {"Vzz_1e21_V_per_m2": -7.87, "asymmetry": 0.58, "Vzz_axis": "towards a neighbouring Ba", "isotope": "79Br", "quadrupole_coupling_size_MHz": 58.8, "highest_NQR_line_MHz": 31.0}, "Br3": {"Vzz_1e21_V_per_m2": -4.67, "asymmetry": 0.13, "Vzz_axis": "at 60° to its shortest bond (to Pb)", "isotope": "79Br", "quadrupole_coupling_size_MHz": 34.8, "highest_NQR_line_MHz": 17.5}, "Br4": {"Vzz_1e21_V_per_m2": -7.9, "asymmetry": 0.59, "Vzz_axis": "towards a neighbouring Ba", "isotope": "79Br", "quadrupole_coupling_size_MHz": 59.0, "highest_NQR_line_MHz": 31.1}}}, "structure": {"cell": {"a": 7.827, "b": 13.554, "c": 12.481, "beta": 102.07}, "sites": [["Ba", "2a", 0, 0, 0], ["Pb", "2d", 0, 0.5, 0.5], ["Pb", "4g", 0, 0.3333, 0], ["Pb", "4h", 0, 0.1666, 0.5], ["Br", "4i", 0.123, 0, 0.3668], ["Br", "4i", 0.3053, 0, 0.8648], ["Br", "8j", 0.1232, 0.333, 0.3707], ["Br", "8j", 0.2202, 0.1752, 0.1351]], "relaxed_in": "r²SCAN+rVV10", "starting_structure": "a calculated one from the Alexandria database"}, "ground_state": {"method": "r²SCAN+rVV10", "program": "dft", "energy_above_hull_meV_per_atom": 60, "magnetic_order": "none"}, "notes_on_the_results": {"notes": ["By Löwdin's projections, Br2's p orbital along the axis of Vzz holds 1.86 electrons, and the two across it 1.77 each on average; Br3's p orbital along the axis of Vzz holds 1.83 electrons, and the two across it 1.77 each on average; Br4's p orbital along the axis of Vzz holds 1.86 electrons, and the two across it 1.77 each on average. These counts move charge from anions to cations, so they compare only between sites with like neighbours, and to about 0.03 electron. In our tests an imbalance of under 0.2 electron followed the gradient poorly."]}, "run_times": {"this_property": ["r²SCAN+rVV10 single point with electric field gradients (18 atoms, 63 k-points): 36 s on 16 vCPUs (Intel Xeon).", "r²SCAN+rVV10 single point (18 atoms, 63 k-points): 18 s on 16 vCPUs (Intel Xeon).", "Together these used 14 vCPU-minutes."]}}